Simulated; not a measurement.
{"formula": "ThSbNSe2", "space_group": "P4/nmm", "property": "band gap", "method": {"name": "HSE06, without phonons or spin–orbit coupling, but for the values that name the coupling", "program": "dft", "known_error": "In our tests on 27 semiconductors to which it gave under 1 eV, HSE06 missed the measured gap by 0.2 eV on average."}, "notes": ["HSE06's band edges were sought on its k-mesh, at points where the ground state's bands lie at or near their edges, and where its own levels pointed to a narrower gap. So a place that symmetry doesn't fix is usually taken from those bands, and is only rough.", "The change that spin–orbit coupling makes to the gap is from HSE06 made self-consistent with it.", "In our tests on 16 gaps under 4 eV, HSE06 with the coupling was 0.2 eV narrower than measured on average, and it can be 1 eV narrower in an ionic crystal.", "Coordinates of k are in the reciprocal axes of the conventional cell.", "The remaining notes are on the crystal's structure and ground state.", "The ground state's two gaps alone don't show whether spin–orbit coupling has inverted the bands."], "caution": "Some of these results are doubtful; see the notes after them.", "values": {"band_gap_eV": 0.14, "gap_type": "direct", "valence_top_at": "near k = (0.48, 0, 0)", "conduction_bottom_at": "near k = (0.48, 0, 0)", "least_direct_gap_eV": 0.14, "band_gap_with_spin_orbit_eV": 0.0}, "structure": {"origin_choice": 2, "cell": {"a": 4.059, "c": 14.472}, "sites": [["Th", "2c", 0.25, 0.25, 0.0808], ["Sb", "2c", 0.25, 0.25, 0.6319], ["N", "2a", 0.75, 0.25, 0], ["Se", "2c", 0.25, 0.25, 0.3907], ["Se", "2c", 0.25, 0.25, 0.8077]], "relaxed_in": "r²SCAN+rVV10", "starting_structure": "a calculated one from the Alexandria database"}, "ground_state": {"method": "r²SCAN+rVV10", "program": "dft", "energy_above_hull_meV_per_atom": 0, "band_gap_eV": 0.0, "band_gap_with_spin_orbit_eV": 0.06, "magnetic_order": "none"}, "notes_on_the_results": {"notes": ["With the coupling, any gap is under 0.05 eV.", "The remaining notes are on the crystal's structure and ground state.", "The ground state's bands, in r²SCAN+rVV10, touch or overlap only slightly, and that functional can close a real gap."]}, "run_times": {"this_property": ["HSE06 single point with band energies, 9 runs (10 atoms): from 13 s (50 k-points, bands at 6 k-points) to 71 s (98 k-points, bands at 12 k-points) on 16 vCPUs, summing to 3.9 min.", "HSE06+SOC single point with band energies (10 atoms, 50 k-points, bands at 2 k-points): 3.3 min on 32 vCPUs (Intel Xeon).", "Together these used 2.8 vCPU-hours."]}}